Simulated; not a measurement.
{"material": "amorphous SiO₂/largely crystalline HfO₂ with an oxide layer of 50% Li and 50% Lu", "family": "dipole layers between amorphous silica and largely crystalline hafnia", "design": {"dopant": "Li", "codopant": "Lu", "share": 50}, "added_cations_1e14_per_cm2": {"Li": 3.63, "Lu": 3.63}, "method": "Learned potentials made this structure. NEP89 quenched the two films, and PET-MAD relaxed them, and then, with every mass set to 25 u, melted the middle of the stack at 5000 K, held it at 3200 K for 4.5 ps, cooled it to 1400 K in 9 ps and then to 100 K, and relaxed it. r²SCAN at 500 eV (PAW, Γ point, dipole correction) then relaxed it for up to 12 steps, towards 0.12 eV/Å. Atoms tagged 0 stayed where the potentials put them, and those tagged 2 moved as one body. The undoped stacks' and crystalline oxides' values were calculated beforehand in the DFT code, with the same PAW files. A threshold shift is the vacuum step of a blank, which is the same stack with a layer of HfO₂, less this stack's.", "check_against_measurements": "This method missed its check: for six elements, differences between mean shifts were 0.32 V off, where 0.25 was allowed and predicting no change gives 0.44. That supports a large change's direction, and not its size. The other quantities are unchecked. No measured shift was compared for Li. No measured shift was compared for Lu.", "limits": "There is no silicon channel, gate metal or fixed charge, and the layer was put at the interface by hand. The potentials have no explicit long-range electrostatics. PET-MAD's energies favour large dipoles more than r²SCAN's do, so it probably exaggerates differences between layers. The slab's free faces can set its gap. The melt's height is fixed by an assumed volume for each oxide, which the added thickness mostly repeats.", "note": "This is one small glass. Its step scatters from glass to glass by 0.6 to 1.2 V, depending on the layer, so only the mean of many is a prediction. A state's shares are as the DFT code divides it among the atoms, and another division would give other shares.", "zero_of_the_shifts": "The blank only adds HfO₂ to HfO₂, which should shift nothing, yet its vacuum step lies 0.26 ± 0.05 V from that of the stack with no layer, for an unknown cause. So the zero of these shifts is unsure by about that much, and those from the blank were mostly more negative than the measured ones.", "threshold_shift_of_all_cells_V": {"mean": -0.632, "standard_error": 0.084, "cells": 128, "mean_from_the_stack_with_no_layer": -0.367}, "r2SCAN": {"vacuum_step_hafnia_less_silica_eV": 0.925, "slab_gap_eV": 3.113, "highest_filled_state_shares": {"O": 0.95, "Si": 0.0, "Hf": 0.05, "Li": 0.0, "Lu": 0.0}, "lowest_empty_state_shares": {"O": 0.63, "Si": 0.36, "Hf": 0.0, "Li": 0.0, "Lu": 0.0}, "threshold_shift_V": -2.533, "largest_force_left_eV_per_angstrom": 0.115, "dopants": {"Li": {"effective_coordination_number": 3.42, "oxygen_bond_angstrom": 1.983, "share_of_its_oxygens_on_Si": 0.69, "share_of_its_oxygens_on_Hf": 0.69}, "Lu": {"effective_coordination_number": 5.16, "oxygen_bond_angstrom": 2.218, "share_of_its_oxygens_on_Si": 0.65, "share_of_its_oxygens_on_Hf": 0.45}}, "Si_O_Si_bridges": 37, "oxygens_on_one_Si": 21, "O_O_bonds": 0}, "structure_from_the_learned_potentials": {"cell_angstrom": [10.5, 10.5, 28.0], "elements": "O O O Si O Si O Si O O O Si Si O Si O Si O O Si O O O Si Si O O O Si Si O Si O Si O Si O Si O Si O O Si O Si O O O O Si O O O O O O O O O O Si O Si O Si O O O O O Si O Hf Hf O Hf O O O O O O Hf O Hf Hf O Hf O Hf O O O O O Hf Hf Hf O O Hf O Hf O O O O Hf Hf O O O Hf O O O Hf O O Hf O O O Hf O O O O O O Hf O Hf O O O Hf O O Hf O O Hf O O Li O Lu O Lu O Lu Li Lu Li O O O O Li", "tags": "1110100110100011111010010000001110010101011001001011010100111100100011102221121221221211112211121112121211212121221211222122212121112122121212211111111111111111", "positions_angstrom": [[2.667, 5.898, 9.901], [3.406, 1.121, 11.73], [4.632, 0.131, 9.71], [3.048, 6.274, 8.418], [6.6, 5.275, 11.84], [3.704, 4.766, 5.952], [3.866, 1.414, 7.463], [8.389, 4.9, 16.192], [3.821, 9.015, 11.73], [5.513, 8.206, 5.338], [9.148, 5.31, 12.243], [8.765, 9.824, 6.271], [5.03, 0.634, 8.28], [2.208, 0.648, 5.514], [3.476, 10.281, 10.831], [10.168, 2.184, 13.984], [5.605, 7.962, 8.59], [10.363, 8.673, 12.796], [8.475, 1.579, 9.782], [8.962, 6.721, 6.462], [6.937, 8.301, 14.185], [8.94, 5.704, 7.741], [10.147, 10.12, 5.426], [2.52, 4.783, 11.041], [7.987, 1.631, 8.257], [7.657, 6.452, 5.491], [0.04, 3.918, 8.899], [5.44, 9.821, 7.388], [5.764, 9.775, 5.781], [8.961, 4.293, 8.538], [9.26, 5.223, 14.838], [6.58, 9.927, 14.413], [0.711, 1.359, 9.113], [3.611, 1.467, 5.863], [2.461, 5.691, 5.35], [2.516, 7.204, 15.985], [8.666, 0.412, 7.46], [8.902, 1.808, 11.328], [1.766, 6.825, 7.596], [0.853, 10.227, 9.13], [6.324, 6.992, 7.535], [8.1, 4.476, 9.878], [5.164, 5.163, 12.599], [6.371, 1.542, 8.33], [6.106, 6.777, 5.93], [8.187, 8.32, 11.718], [8.414, 3.063, 7.608], [5.112, 5.533, 5.527], [2.199, 9.91, 9.922], [1.471, 6.856, 5.987], [6.291, 8.436, 9.869], [10.184, 9.485, 10.041], [4.819, 0.511, 5.186], [1.614, 5.349, 12.202], [8.879, 8.308, 6.867], [7.908, 2.919, 11.989], [3.632, 4.993, 7.573], [3.628, 3.132, 5.54], [2.51, 1.176, 16.836], [2.113, 3.364, 10.342], [9.455, 9.311, 11.551], [5.742, 10.244, 13.072], [1.202, 9.896, 5.933], [1.726, 8.403, 5.453], [7.982, 4.505, 11.5], [1.096, 9.805, 7.537], [4.09, 7.516, 8.616], [7.354, 10.024, 5.454], [10.332, 2.639, 11.252], [4.047, 4.379, 11.588], [0.691, 2.787, 9.862], [10.402, 6.494, 5.72], [4.221, 9.349, 22.38], [9.478, 9.344, 22.392], [5.367, 0.596, 22.814], [5.994, 10.232, 17.707], [7.879, 0.381, 14.581], [0.441, 2.344, 20.996], [1.878, 10.411, 13.943], [5.693, 5.848, 20.995], [5.364, 4.099, 22.809], [7.168, 8.476, 17.412], [4.217, 5.845, 22.379], [8.223, 2.344, 20.809], [7.974, 2.304, 18.47], [1.558, 0.596, 21.278], [6.592, 3.664, 19.146], [9.147, 1.583, 15.54], [1.579, 0.536, 19.144], [3.086, 5.552, 18.671], [0.444, 9.346, 20.997], [8.219, 5.848, 20.808], [4.611, 8.68, 17.883], [1.332, 4.345, 19.135], [4.936, 5.997, 18.238], [1.553, 7.595, 21.273], [9.06, 9.146, 17.04], [4.896, 2.398, 18.933], [4.087, 7.017, 15.695], [2.927, 0.601, 22.753], [1.742, 1.598, 15.04], [0.12, 7.59, 22.807], [5.691, 7.091, 16.845], [5.363, 7.596, 22.811], [6.903, 5.604, 16.039], [9.885, 2.256, 18.502], [8.182, 0.596, 22.771], [0.751, 9.014, 14.655], [4.218, 2.345, 22.382], [9.044, 0.351, 11.957], [2.966, 5.842, 20.79], [10.45, 0.017, 15.904], [1.555, 4.094, 21.275], [2.972, 9.357, 20.792], [9.952, 8.206, 18.391], [5.698, 9.349, 21.0], [1.332, 2.376, 18.134], [9.52, 8.088, 15.392], [2.924, 4.097, 22.748], [9.475, 2.342, 22.392], [0.438, 5.843, 20.992], [3.482, 3.567, 18.232], [8.178, 7.597, 22.765], [6.809, 4.097, 21.291], [0.12, 4.093, 22.81], [8.15, 0.524, 17.24], [2.971, 2.344, 20.791], [4.287, 0.451, 18.764], [2.924, 7.598, 22.743], [6.795, 0.823, 19.271], [2.778, 9.483, 18.511], [2.036, 7.512, 19.168], [9.473, 5.842, 22.391], [5.218, 4.007, 13.74], [8.177, 4.095, 22.765], [8.227, 9.354, 20.809], [3.833, 2.605, 12.997], [0.125, 0.593, 22.812], [2.061, 8.694, 16.561], [6.813, 0.597, 21.294], [8.075, 3.233, 16.311], [5.698, 2.346, 21.001], [6.808, 7.597, 21.292], [5.618, 10.097, 15.723], [1.756, 7.23, 14.532], [2.758, 7.013, 12.858], [2.12, 3.189, 13.705], [0.035, 6.23, 18.614], [1.962, 6.046, 17.013], [0.165, 4.198, 13.445], [3.849, 1.528, 14.554], [8.711, 7.172, 13.623], [6.025, 3.584, 15.771], [5.878, 8.378, 12.036], [3.789, 10.285, 13.44], [5.757, 1.939, 17.197], [0.573, 2.759, 16.288], [4.69, 6.66, 12.785], [9.087, 5.296, 17.561], [4.316, 1.136, 16.193]]}, "structure_after_r2SCAN": {"cell_angstrom": [10.5, 10.5, 28.0], "elements": "O O O Si O Si O Si O O O Si Si O Si O Si O O Si O O O Si Si O O O Si Si O Si O Si O Si O Si O Si O O Si O Si O O O O Si O O O O O O O O O O Si O Si O Si O O O O O Si O Hf Hf O Hf O O O O O O Hf O Hf Hf O Hf O Hf O O O O O Hf Hf Hf O O Hf O Hf O O O O Hf Hf O O O Hf O O O Hf O O Hf O O O Hf O O O O O O Hf O Hf O O O Hf O O Hf O O Hf O O Li O Lu O Lu O Lu Li Lu Li O O O O Li", "tags": "1110100110100011111010010000001110010101011001001011010100111100100011102221121221221211112211121112121211212121221211222122212121112122121212211111111111111111", "positions_angstrom": [[2.699, 5.874, 9.899], [3.518, 1.141, 11.682], [4.677, 0.082, 9.689], [3.048, 6.274, 8.418], [6.716, 5.29, 11.868], [3.704, 4.766, 5.952], [3.866, 1.414, 7.463], [8.666, 4.747, 16.169], [3.956, 9.007, 11.716], [5.513, 8.206, 5.338], [9.276, 5.226, 12.199], [8.765, 9.824, 6.271], [5.03, 0.634, 8.28], [2.208, 0.648, 5.514], [3.546, 10.269, 10.848], [10.259, 2.045, 13.908], [5.604, 7.966, 8.588], [10.516, 8.62, 12.745], [8.497, 1.569, 9.772], [8.962, 6.721, 6.462], [7.075, 8.112, 14.184], [8.94, 5.704, 7.741], [10.147, 10.12, 5.426], [2.635, 4.699, 10.995], [7.987, 1.631, 8.257], [7.657, 6.452, 5.491], [0.04, 3.918, 8.899], [5.44, 9.821, 7.388], [5.764, 9.775, 5.781], [8.961, 4.293, 8.538], [9.503, 5.083, 14.8], [6.81, 9.762, 14.409], [0.74, 1.349, 9.068], [3.611, 1.467, 5.863], [2.461, 5.691, 5.35], [2.799, 7.091, 15.945], [8.666, 0.412, 7.46], [8.962, 1.759, 11.318], [1.766, 6.825, 7.596], [0.906, 10.219, 9.14], [6.324, 6.992, 7.535], [8.096, 4.461, 9.87], [5.241, 5.123, 12.547], [6.371, 1.542, 8.33], [6.106, 6.777, 5.93], [8.309, 8.239, 11.702], [8.414, 3.063, 7.608], [5.112, 5.533, 5.527], [2.253, 9.922, 9.938], [1.471, 6.856, 5.987], [6.349, 8.407, 9.844], [10.249, 9.442, 10.014], [4.819, 0.511, 5.186], [1.75, 5.219, 12.191], [8.879, 8.308, 6.867], [7.967, 2.879, 11.974], [3.632, 4.993, 7.573], [3.628, 3.132, 5.54], [2.836, 1.17, 16.785], [2.179, 3.327, 10.24], [9.559, 9.249, 11.542], [5.993, 10.128, 13.064], [1.202, 9.896, 5.933], [1.726, 8.403, 5.453], [8.063, 4.469, 11.499], [1.096, 9.805, 7.537], [4.09, 7.516, 8.616], [7.354, 10.024, 5.454], [10.393, 2.6, 11.222], [4.178, 4.31, 11.483], [0.73, 2.773, 9.822], [10.402, 6.494, 5.72], [4.565, 9.171, 22.358], [9.822, 9.166, 22.37], [5.712, 0.418, 22.792], [6.274, 10.086, 17.68], [8.174, 0.105, 14.607], [0.785, 2.166, 20.974], [2.13, 10.26, 13.892], [6.037, 5.67, 20.973], [5.708, 3.92, 22.787], [7.454, 8.337, 17.355], [4.561, 5.667, 22.357], [8.568, 2.166, 20.787], [8.275, 2.131, 18.488], [1.903, 0.418, 21.256], [6.904, 3.502, 19.134], [9.398, 1.431, 15.539], [1.907, 0.367, 19.093], [3.394, 5.399, 18.63], [0.788, 9.167, 20.975], [8.563, 5.669, 20.786], [4.915, 8.505, 17.875], [1.631, 4.179, 19.09], [5.223, 5.838, 18.137], [1.897, 7.416, 21.252], [9.342, 8.996, 16.999], [5.184, 2.217, 18.95], [4.37, 6.93, 15.62], [3.271, 0.422, 22.731], [1.978, 1.42, 15.036], [0.465, 7.412, 22.785], [5.964, 6.968, 16.772], [5.707, 7.418, 22.789], [7.19, 5.458, 16.013], [10.183, 2.087, 18.51], [8.526, 0.418, 22.749], [0.976, 8.878, 14.59], [4.562, 2.167, 22.36], [9.122, 0.292, 11.913], [3.31, 5.664, 20.768], [10.756, -0.126, 15.855], [1.899, 3.916, 21.253], [3.316, 9.178, 20.77], [10.254, 8.039, 18.324], [6.043, 9.171, 20.978], [1.608, 2.221, 18.114], [9.751, 7.953, 15.33], [3.268, 3.919, 22.726], [9.819, 2.163, 22.37], [0.782, 5.665, 20.97], [3.819, 3.422, 18.25], [8.522, 7.418, 22.743], [7.153, 3.918, 21.269], [0.464, 3.915, 22.788], [8.449, 0.379, 17.231], [3.315, 2.165, 20.769], [4.58, 0.28, 18.729], [3.268, 7.42, 22.721], [7.089, 0.646, 19.255], [3.093, 9.273, 18.524], [2.344, 7.33, 19.147], [9.817, 5.664, 22.369], [5.302, 3.998, 13.696], [8.521, 3.917, 22.743], [8.571, 9.175, 20.787], [3.983, 2.558, 13.011], [0.469, 0.415, 22.79], [2.362, 8.57, 16.549], [7.157, 0.419, 21.272], [8.343, 3.092, 16.305], [6.042, 2.168, 20.979], [7.152, 7.419, 21.27], [5.845, 9.97, 15.708], [2.003, 7.123, 14.505], [2.852, 6.931, 12.8], [2.258, 3.05, 13.728], [0.306, 6.06, 18.637], [2.294, 5.904, 16.961], [0.298, 4.026, 13.387], [4.092, 1.396, 14.482], [8.87, 7.051, 13.612], [6.32, 3.416, 16.051], [6.011, 8.283, 12.018], [4.04, 10.186, 13.472], [6.048, 1.794, 17.194], [0.749, 2.537, 16.256], [4.725, 6.606, 12.688], [9.396, 5.143, 17.52], [4.614, 1.055, 16.139]]}, "run_times": ["melt and quench of 2 cells with the learned potential PET-MAD, 64 runs (160 atoms): 1,886 to 5,383 s each on 4 vCPUs (AMD EPYC, Intel Xeon).", "r²SCAN relaxation, 128 runs (160 atoms): 102 to 1,441 s each on 16 vCPUs (AMD EPYC, Intel Xeon).", "HSE06 single point, 4 runs (160 atoms): 375 to 519 s each on 16 vCPUs (AMD EPYC)."]}